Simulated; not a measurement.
{"formula": "ScNiRuZn", "space_group": "Pmmm", "property": "optical response and colour of a metal", "method": {"name": "r²SCAN", "program": "dft", "known_error": "In our tests on 21 metals, its reflectance near 633 nm missed the measured one by 4 percentage points in the median, but by 19 to 28 in copper, TiN and AuAl₂, and in an earlier test by 38 in VN."}, "notes": ["The spectrum is that of independent particles, without local fields or spin–orbit coupling. The free electrons' damping isn't calculated, but taken as 0.1 eV. The transitions between bands are smeared by 0.1 eV, and their lifetimes, which would smooth peaks and dips, are left out.", "A reflectance is a flat surface's at normal incidence, and the colour is that of its mirror reflection in daylight. They and ε are means over polarisations. The film is free-standing and has that mean ε, and the sunlight is AM1.5G. The sphere is far smaller than the wavelength, and a value for a range is a mean over photon energy.", "The lowest plasmon is taken as the first energy at which ε₁ rises through zero with an ε₂ under 2, or under 5 if that zero is sharp. The strongest peak of energy loss can lie far higher. Over 8 eV ε₁ often grazes zero, so the plasmon can be many eV wide, and another zero could have counted. Its energy hasn't been tested against measurement."], "structure": {"cell": {"a": 3.278, "b": 4.116, "c": 4.15}, "sites": [["Sc", "1a", 0, 0, 0], ["Ni", "1d", 0.5, 0, 0.5], ["Ru", "1f", 0.5, 0.5, 0], ["Zn", "1g", 0, 0.5, 0.5]], "relaxed_in": "r²SCAN", "starting_structure": "a calculated one from the Alexandria database"}, "values": {"unscreened_plasma_energy_of_free_electrons_eV": 4.51, "least_unscreened_plasma_energy_over_polarisations_eV": 3.95, "polarisation_of_plasmon_and_onset": "along c", "lowest_plasmon_eV": 13.97, "interband_onset_eV": null, "reflectance_percent": {"450 nm": 48, "550 nm": 55, "633 nm": 59, "650 nm": 60}, "permittivity_at_633_nm": {"ε1": -1.2, "ε2": 25}, "interband_ε2": {"0.5 eV": 26, "0.75 eV": 33, "1 eV": 25, "1.25 eV": 22, "1.5 eV": 29, "2 eV": 24, "3 eV": 15, "5 eV": 9.5}, "plasmonic_quality_−ε1/ε2_at_633_nm": 0.05, "colour_CIELAB": {"L*": 79, "a*": 1, "b*": 7, "C*": 7}, "sunlight_absorbed_by_an_opaque_piece_percent": 44, "daylight_through_a_10_nm_film_percent": 21, "width_of_hyperbolic_range_eV": 0.0, "absorption_of_a_small_sphere_in_water_um2_per_um3": {"400 to 700 nm": 14, "700 to 1350 nm": 4.5}, "mean_interband_ε2_from_800_to_2500_nm": 27}, "ground_state": {"method": "r²SCAN", "program": "dft", "energy_above_hull_meV_per_atom": 36, "magnetic_order": "none"}, "notes_on_the_results": {"notes": ["The free electrons' plasma energy is 4.51 eV (4.0 along a, 4.6 along b and 4.9 along c). The plasmon is given for light polarised along c, where the crystal conducts best. That polarisation's ε₁ first rises through zero at 0.95 eV, but with an ε₂ of 24 that is too damped to count as a plasmon. The lowest zero that is sharp, or has little loss, is the plasmon at 13.97 eV.", "Up to 8 eV, the mean ε₂ of the transitions between bands has local peaks of 33 at 0.8 eV, 32 at 1.7 eV and 21 at 3.9 eV. For light polarised along c, the ε₂ of the transitions between bands is already over 1 at 0.3 eV, the lowest energy that is looked at, so no onset is given. A clear window, in which it stays under 1 just above the plasmon, is looked for only where the plasmon lies under 5 eV.", "At 633 nm, by axis, ε is −5.3 + 28i along a, 9.0 + 25i along b and −7.3 + 23i along c. Depending on the polarisation, it reflects 62% along a, 53% along b and 63% along c, a contrast of 9 points by the unrounded values.", "Between 0.5 and 5 eV, a small sphere of it in water absorbs with its most prominent peak at 3.38 eV, where its cross-section for each volume is 24 μm² per μm³ and ε is 0.65 + 12i for the polarisation that absorbs most. By 5 eV that cross-section has risen further, to 57. The sphere's plasmon needs ε₁ near −3.5 and a small ε₂.", "From 1.72 eV to 3.10 eV, ε₁ is negative for one polarisation and positive for another, and that is the widest of several such stretches. But to count as hyperbolic it has to be larger in size than ε₂ in both, and no such range is 0.05 eV wide. Within that stretch it comes nearest at 2.00 eV, where ε is −5.7 + 26i along a, 8.6 + 26i along b and −6.8 + 22i along c."]}, "run_times": {"this_property": ["r²SCAN single point with independent-particle optics (4 atoms, 1,024 k-points, 63 bands, k·p interpolation between the k-points): 65 s on 4 vCPUs (AMD EPYC)."]}}